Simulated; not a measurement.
{"formula": "ScRuSi", "space_group": "P-62m", "property": "pair of antisites", "of": {"defect": "Ru and Sc on each other's sites", "charge": 0}, "method": {"name": "r²SCAN supercell, relaxed in a fixed cell", "program": "dft", "known_error": "It wasn't checked against measurement; in our tests larger cells changed it by up to 0.52 eV, and may change it by more where the two atoms aren't neighbours or leave their sites."}, "notes": ["Two nearby atoms of unlike elements, from among Ru, Sc and Si, were exchanged in a supercell of 54 atoms that repeats every 9.6 Å, and all atoms were relaxed in the fixed cell.", "An element's sites are numbered in the order in which the structure lists them."], "caution": "The crystal's structure or ground state is in some doubt; see the notes after the results.", "structure": {"cell": {"a": 6.894, "c": 3.357}, "sites": [["Sc", "3f", 0.4009, 0, 0], ["Ru", "3g", 0.7484, 0, 0.5], ["Si", "1a", 0, 0, 0], ["Si", "2d", "1/3", "2/3", 0.5]], "relaxed_in": "r²SCAN", "starting_structure": "a calculated one from the Materials Project"}, "values": {"energy_to_exchange_two_nearby_atoms_eV": 3.14}, "ground_state": {"method": "r²SCAN", "program": "dft", "energy_above_hull_meV_per_atom": 0, "magnetic_order": "none"}, "notes_on_the_results": {"notes": ["The cheapest pair is Ru–Sc (2.93 Å), whose exchange takes 3.14 eV.", "The mean distance to the atoms that were nearest to each site goes from 2.52 to 2.62 Å with Sc on Ru's site (4 Si) and from 2.83 to 2.78 Å with Ru on Sc's site (1 Sc, 5 Ru and 5 Si, which end at 2.53 to 3.07 Å). Those atoms are each site's nearest before the swap, and needn't be so afterwards.", "A learned potential (PET-OMat) gave DFT its first guesses, and found no other low minimum by pushing the atoms around this pair, leaving aside any in which it goes back. Also relaxed: Ru–Sc (2.94 Å), 0.23 eV higher; Ru–Si2 (2.63 Å), 0.49 eV higher. That comparison is only on the relaxation's coarser k-points. Further pairs were relaxed only with that potential, which puts Ru–Si1 (2.41 Å), Sc–Si2 (2.69 Å) and Sc–Si1 (2.76 Å) higher, though it can misrank them.", "The remaining notes are on the crystal's structure and ground state.", "Learned potentials relaxed some other structures of this formula and put them higher, and DFT didn't calculate them, so one may still be lower."]}, "run_times": {"this_property": ["The learned potential PET-OMat, relaxations of a supercell with an antisite pair (54 atoms, 6 defect positions): 36 s on 16 vCPUs (AMD EPYC).", "r²SCAN relaxation in a fixed cell, 4 runs (54 atoms, 3×3×3 k-mesh): from 55 s (6 steps) to 88 s (7 steps) on 16 vCPUs (AMD EPYC), summing to 4.6 min.", "r²SCAN single point, 8 runs: from 38 s (9 atoms, 1,050 k-points) to 2.9 min (54 atoms, 3×3×3 k-mesh, spin-polarised) on 16 vCPUs (AMD EPYC), summing to 14 min.", "r²SCAN single point (9 atoms, 162 k-points): 10 s on 4 vCPUs (AMD EPYC).", "Together these used 5.1 vCPU-hours.", "Its runs, timed or not, include those on the perfect crystal."]}}